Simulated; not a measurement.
{"formula": "CaNi2Cu", "space_group": "R-3m", "property": "orbital make-up of the electronic states", "method": {"name": "r²SCAN, with Löwdin's projections of the states", "program": "our DFT code", "known_error": "In our tests on 61 crystals, our DFT code and VASP agreed within 0.05 eV on a centre and 1 point on a share nine times in ten, but another choice of orbitals often changes a share by 10 to 60% of itself, and typically moves a centre by 0.1 eV, or by 0.3 for an early metal's d and 0.7 for a metal's p."}, "notes": ["Our DFT code projects the states on free atoms' orbitals, made orthogonal by Löwdin's method, and our own script averages over energy, so counts and shares are approximate.", "A shell's centre is the mean energy of the middle 80% of its filled states, over all its element's atoms, and its marks are the means around their 10% and 90% points. Its count includes its share of the bonds, so a formally empty shell has one too.", "Energies are from the Fermi level, and states are counted down to −12 eV. A shell may have gaps between its marks, so its centre is a mean and needn't be a level. Weight in a distant band can pull a mark far out, and the centre too.", "Densities of states are of both spins, and are converged to about 5%, except beside narrow peaks and in dips. Those at the Fermi level are averaged over about 0.1 eV, so beside a steep edge they take in its tail.", "The rest of the states lies in shells that aren't named, such as most elements' outer s, or in no orbital, as between the atoms. Most metals' empty p shells aren't projected on, so their neighbours' counts and shares take in part of that weight.", "The empty d shell of Ca is projected on for the shares, and not for the counts.", "The d shell of Ca is wide enough to take in part of the neighbours' states, so its weight at the Fermi level can be too high."], "structure": {"cell": {"a": 4.991, "c": 24.261}, "sites": [["Ca", "3a", 0, 0, 0], ["Ca", "6c", 0, 0, 0.1391], ["Ni", "18h", 0.1667, 0.8333, 0.2518], ["Cu", "3b", 0, 0, 0.5], ["Cu", "6c", 0, 0, 0.3329]], "relaxed_in": "r²SCAN", "starting_structure": "a calculated one from the Open Quantum Materials Database"}, "values": {"filled_shells": {"Ni 3d": {"electrons_per_atom": 9.0, "centre_eV": -1.53, "lower_mark_eV": -3.1, "upper_mark_eV": -0.5}, "Cu 3d": {"electrons_per_atom": 9.8, "centre_eV": -3.13, "lower_mark_eV": -3.9, "upper_mark_eV": -1.6}}, "states_at_the_fermi_level_per_eV_per_atom": 0.62, "mean_states_per_eV_per_atom_in_ranges_from_the_fermi_level": {"−1.5 to 0 eV": 1.82, "−0.3 to 0 eV": 0.68, "0 to 0.3 eV": 0.55, "0 to 1.5 eV": 0.46}, "shares_at_the_fermi_level_percent": {"Ni 3d": 66, "Ca 3d": 7, "Cu 3d": 5, "the rest": 22}, "states_at_the_fermi_level_per_eV_per_atom_of_its_element": {"Ca 3d": 0.16, "Ni 3d": 0.82, "Cu 3d": 0.12}}, "ground_state": {"method": "r²SCAN", "program": "our DFT code", "energy_above_hull_meV_per_atom": 2, "magnetic_order": "none"}, "notes_on_the_results": {"notes": ["Within 1.5 eV of the Fermi level the density of states, per eV and atom and averaged over about 0.1 eV, is highest (2.68) at the lower end of that range. Within 1.5 eV of the Fermi level it is lowest (0.36) at +1.10 eV."]}, "run_times": {"this_property": ["Our DFT code, r²SCAN single point with density of states, 2 runs (12 atoms, 8×8×8 k-mesh, 16×16×16 k-mesh for the density of states): 40 to 49 s each on 16 vCPUs (AMD EPYC).", "Of these, the runs added for the analysis of the shells (methods run: r²SCAN) used 13 vCPU-minutes.", "Of these, the runs added for the analysis of the Fermi level (methods run: r²SCAN) used 11 vCPU-minutes.", "A calculation may also rest on runs that weren't added for it."]}}